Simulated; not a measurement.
{"formula": "KNa2AgO2", "space_group": "Pnnm", "property": "electric field gradients and quadrupole couplings", "method": {"name": "r²SCAN", "program": "dft", "known_error": "In our tests on 74 crystals, 83 quadrupole couplings of various elements lay typically 10% from the measured ones, and within 25% four times in five, though small ones can be far off."}, "notes": ["The gradients are for atoms at rest. Vzz is the tensor's principal value of largest size. A coupling is the size of eQVzz/h, for the isotope's tabulated quadrupole moment Q (Stone, IAEA, INDC(NDS)-0833, 2021).", "The remaining notes are on the crystal's structure and ground state.", "r²SCAN puts Cu's and Ag's filled d levels too high, so such a compound's gap is typically 0.8 to 1.5 eV too narrow, and can close."], "structure": {"cell": {"a": 5.494, "b": 10.142, "c": 3.866}, "sites": [["K", "2a", 0, 0, 0], ["Na", "4g", 0.407, 0.2324, 0], ["Ag", "2c", 0, 0.5, 0], ["O", "4g", 0.2505, 0.6465, 0]], "relaxed_in": "r²SCAN", "starting_structure": "a calculated one, made by putting other elements into a structure from the Materials Project or the Crystallography Open Database and relaxing it with the learned potential PET-OMat"}, "values": {"sites": {"K": {"Vzz_1e21_V_per_m2": 5.15, "asymmetry": 0.06, "isotope": "39K", "quadrupole_coupling_size_MHz": 7.51, "highest_NQR_line_MHz": 3.76}, "Na": {"Vzz_1e21_V_per_m2": 2.88, "asymmetry": 0.0, "Vzz_axis": "at 86° to its shortest bond (to O)", "isotope": "23Na", "quadrupole_coupling_size_MHz": 7.24, "highest_NQR_line_MHz": 3.62}, "Ag": {"Vzz_1e21_V_per_m2": -25.9, "asymmetry": 0.07}, "O": {"Vzz_1e21_V_per_m2": 8.48, "asymmetry": 0.21, "isotope": "17O", "quadrupole_coupling_size_MHz": 5.25, "highest_NQR_line_MHz": 1.56}}}, "ground_state": {"method": "r²SCAN", "program": "dft", "energy_above_hull_meV_per_atom": 8, "magnetic_order": "none"}, "notes_on_the_results": {"notes": ["Among the atoms of Na, Vzz lies along 2 different directions."]}, "run_times": {"this_property": ["r²SCAN single point with electric field gradients (12 atoms, 180 k-points): 12 s on 4 vCPUs (Intel Xeon)."]}}